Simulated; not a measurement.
{"formula": "PdAuBr4", "space_group": "P-1", "property": "magnetic ground state among collinear orders", "method": {"name": "r²SCAN+rVV10", "program": "dft", "known_error": "On insulators without a U in our tests, it told rightly whether a magnet has a net moment or is an antiferromagnet in 124 of 135, missed measured ordered moments by 0.4 μB on average, and gave an order to 9 of 22 that really have none. Its competing phases and elements may have used any of our builds. Put on one zero, their energies agreed within 0.13 meV per atom in nine of ten, but about one magnetic run in fifty ended in another state."}, "notes": ["The moments are spins alone, and a site's is that within a sphere whose radius is about 0.4 of its atom's shortest bond.", "A label such as Br4 counts that element's sites, in the structure's order.", "The values with spin–orbit coupling rest on a further run, with no atom moved and the spins started along c. All the others leave it out."], "caution": "Some of these results are doubtful; see the notes after them.", "values": {"magnetic_order": "antiferromagnetic", "kind_of_order_is_decided_in_this_method": true, "net_moment_μB_per_formula_unit": 0.0, "site_moments_μB": {"Au": [0.29, -0.29], "Br4": [0.09, -0.09], "Br1": [0.09, -0.09], "Br2": [0.07, -0.07], "Br3": [0.07, -0.07]}, "with_spin_orbit": {"sizes_of_spin_moments_μB": {"Au": 0.29}}, "without_it_on_the_same_k_points": {"sizes_of_spin_moments_μB": {"Au": 0.29}}, "list_of_orders": [{"order": "the ground state's order (spins opposed in none of the Au–Au pairs at 4.84 Å and half at 5.11 Å)", "energy_meV_per_magnetic_atom": -29}, {"order": "spins opposed in all of the Au–Au pairs at 4.84 Å and all at 5.11 Å", "energy_meV_per_magnetic_atom": -10.8}, {"order": "parallel spins", "energy_meV_per_magnetic_atom": -8.4}, {"order": "spins opposed in none of the Au–Au pairs at 4.84 Å and all at 5.11 Å", "energy_meV_per_magnetic_atom": -5.8}, {"order": "no moments", "energy_meV_per_magnetic_atom": 0}]}, "structure": {"cell": {"a": 6.987, "b": 7.311, "c": 7.754, "alpha": 109.58, "beta": 100.97, "gamma": 109.78}, "sites": [["Pd", "2i", 0.0182, 0.2712, 0.0434], ["Au", "2i", 0.4183, 0.1479, 0.7742], ["Br", "2i", 0.1118, 0.7806, 0.6981], ["Br", "2i", 0.1768, 0.3417, 0.8044], ["Br", "2i", 0.3179, 0.0209, 0.2108], ["Br", "2i", 0.3401, 0.5632, 0.3138]], "relaxed_in": "r²SCAN+rVV10", "starting_structure": "a calculated one from the Alexandria database"}, "ground_state": {"method": "r²SCAN+rVV10", "program": "dft", "energy_above_hull_meV_per_atom": 50}, "notes_on_the_results": {"notes": ["By their coarse meshes of k-points, the list's energies can be several meV off.", "The crystal's relaxation began in space group C2/c with 12 atoms in the primitive cell, and didn't keep that symmetry.", "Spins are parallel out to 4.84 Å, and opposed in all of the Au–Au pairs at 5.72 Å and in all at 6.99 Å. The spins form (100) layers 1.0 to 5.2 Å apart, two up and two down.", "This is the lowest state found from eight collinear starts. The list's distances and energies, per Au, are from rougher runs with fewer k-points, on the structure relaxed from parallel spins. With the two compared states relaxed and with the full k-points, this state lies 39 meV per Au below the state without moments. The list leaves out further states, from −4.9 up.", "In r²SCAN+rVV10, a gap as narrow as this crystal's is often half the real one, or less."]}}